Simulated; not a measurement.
{"formula": "C14H13Ag2NO5P2", "space_group": "P-1", "property": "electric field gradients and quadrupole couplings", "method": {"name": "r²SCAN+rVV10", "program": "dft", "known_error": "In our tests on 74 crystals, 83 quadrupole couplings of various elements lay typically 10% from the measured ones, and within 25% four times in five, though small ones can be far off."}, "notes": ["The gradients are for atoms at rest. Vzz is the tensor's principal value of largest size. A coupling is the size of eQVzz/h, for the isotope's tabulated quadrupole moment Q (Stone, IAEA, INDC(NDS)-0833, 2021). A site's number counts its element's sites in the structure's order.", "Our tests had no ²H, and no ¹⁴N in a molecule. Where water or a CH₃, NH₃ or NH₄ group turns, a measured coupling is an average, and can be far smaller.", "The remaining notes are on the crystal's structure and ground state.", "r²SCAN+rVV10 puts Cu's and Ag's filled d levels too high, so such a compound's gap is typically 0.6 to 1.1 eV too narrow, and can close."], "caution": "Some of these results are doubtful; see the notes after them.", "structure": {"cell": {"a": 5.807, "b": 10.892, "c": 12.771, "alpha": 82.4, "beta": 85.63, "gamma": 85.89}, "sites": [["Ag", "2i", 0.1865, 0.4695, 0.4218], ["Ag", "2i", 0.2566, 0.7054, 0.479], ["C", "2i", 0.0273, 0.3289, 0.1255], ["C", "2i", 0.0689, 0.7058, 0.0484], ["C", "2i", 0.0906, 0.2871, 0.0284], ["C", "2i", 0.1773, 0.0866, 0.7305], ["C", "2i", 0.1997, 0.6243, 0.8536], ["C", "2i", 0.2462, 0.9686, 0.7775], ["C", "2i", 0.2629, 0.1487, 0.4092], ["C", "2i", 0.2612, 0.017, 0.439], ["C", "2i", 0.2928, 0.6564, 0.0287], ["C", "2i", 0.3161, 0.1858, 0.7325], ["C", "2i", 0.3586, 0.6173, 0.9311], ["C", "2i", 0.4086, 0.9521, 0.1701], ["C", "2i", 0.4519, 0.9496, 0.8282], ["C", "2i", 0.4744, 0.8344, 0.2191], ["P", "2i", 0.2217, 0.3356, 0.6692], ["P", "2i", 0.2979, 0.5782, 0.7276], ["O", "2i", 0.0376, 0.6589, 0.3361], ["O", "2i", 0.1234, 0.627, 0.6478], ["O", "2i", 0.2893, 0.4266, 0.7495], ["O", "2i", 0.3594, 0.3654, 0.564], ["O", "2i", 0.4554, 0.3922, 0.2975], ["N", "2i", 0.2587, 0.9113, 0.4634], ["H", "2i", 0.018, 0.7382, 0.124], ["H", "2i", 0.0143, 0.1027, 0.6933], ["H", "2i", 0.1515, 0.3252, 0.1855], ["H", "2i", 0.1037, 0.1848, 0.3724], ["H", "2i", 0.1383, 0.8916, 0.7764], ["H", "2i", 0.2653, 0.2491, 0.0117], ["H", "2i", 0.2775, 0.1949, 0.4792], ["H", "2i", 0.2483, 0.9671, 0.1305], ["H", "2i", 0.3624, 0.7586, 0.2206], ["H", "2i", 0.4101, 0.1718, 0.3537], ["H", "2i", 0.4167, 0.6483, 0.089], ["H", "2i", 0.5025, 0.8576, 0.866], ["H", "2i", 0.5344, 0.5813, 0.9144]], "relaxed_in": "r²SCAN+rVV10", "starting_structure": "a measured one from the Crystallography Open Database"}, "values": {"sites": {"Ag1": {"Vzz_1e21_V_per_m2": 6.42, "asymmetry": 0.86}, "Ag2": {"Vzz_1e21_V_per_m2": 4.76, "asymmetry": 0.87}, "C1": {"Vzz_1e21_V_per_m2": 3.25, "asymmetry": 0.11}, "C2": {"Vzz_1e21_V_per_m2": 3.38, "asymmetry": 0.08}, "C3": {"Vzz_1e21_V_per_m2": 2.94, "asymmetry": 0.15}, "C4": {"Vzz_1e21_V_per_m2": 3.2, "asymmetry": 0.11}, "C5": {"Vzz_1e21_V_per_m2": 2.32, "asymmetry": 0.34}, "C6": {"Vzz_1e21_V_per_m2": 3.05, "asymmetry": 0.1}, "C7": {"Vzz_1e21_V_per_m2": 2.24, "asymmetry": 0.09}, "C8": {"Vzz_1e21_V_per_m2": -4.21, "asymmetry": 0.02}, "C9": {"Vzz_1e21_V_per_m2": 3.02, "asymmetry": 0.12}, "C10": {"Vzz_1e21_V_per_m2": 2.23, "asymmetry": 0.41}, "C11": {"Vzz_1e21_V_per_m2": 3.25, "asymmetry": 0.08}, "C12": {"Vzz_1e21_V_per_m2": 3.03, "asymmetry": 0.1}, "C13": {"Vzz_1e21_V_per_m2": 3.33, "asymmetry": 0.09}, "C14": {"Vzz_1e21_V_per_m2": 3.2, "asymmetry": 0.11}, "P1": {"Vzz_1e21_V_per_m2": 5.73, "asymmetry": 0.08}, "P2": {"Vzz_1e21_V_per_m2": 7.76, "asymmetry": 0.2}, "O1": {"Vzz_1e21_V_per_m2": 7.84, "asymmetry": 0.22, "isotope": "17O", "quadrupole_coupling_size_MHz": 4.85, "highest_NQR_line_MHz": 1.44}, "O2": {"Vzz_1e21_V_per_m2": 7.94, "asymmetry": 0.18, "isotope": "17O", "quadrupole_coupling_size_MHz": 4.91, "highest_NQR_line_MHz": 1.46}, "O3": {"Vzz_1e21_V_per_m2": 12.5, "asymmetry": 0.53, "isotope": "17O", "quadrupole_coupling_size_MHz": 7.73, "highest_NQR_line_MHz": 2.21}, "O4": {"Vzz_1e21_V_per_m2": 7.59, "asymmetry": 0.71, "isotope": "17O", "quadrupole_coupling_size_MHz": 4.7, "highest_NQR_line_MHz": 1.3}, "O5": {"Vzz_1e21_V_per_m2": 7.24, "asymmetry": 0.24, "isotope": "17O", "quadrupole_coupling_size_MHz": 4.48, "highest_NQR_line_MHz": 1.33}, "N": {"Vzz_1e21_V_per_m2": -5.69, "asymmetry": 0.03, "Vzz_axis": "towards a neighbouring C", "isotope": "14N", "quadrupole_coupling_size_MHz": 2.81, "highest_NQR_line_MHz": 2.13}, "H1": {"Vzz_1e21_V_per_m2": 2.89, "asymmetry": 0.05, "isotope": "2H", "quadrupole_coupling_size_MHz": 0.2, "highest_NQR_line_MHz": 0.152}, "H2": {"Vzz_1e21_V_per_m2": 2.83, "asymmetry": 0.06, "isotope": "2H", "quadrupole_coupling_size_MHz": 0.195, "highest_NQR_line_MHz": 0.149}, "H3": {"Vzz_1e21_V_per_m2": 2.74, "asymmetry": 0.06, "isotope": "2H", "quadrupole_coupling_size_MHz": 0.189, "highest_NQR_line_MHz": 0.145}, "H4": {"Vzz_1e21_V_per_m2": 2.68, "asymmetry": 0.03, "isotope": "2H", "quadrupole_coupling_size_MHz": 0.185, "highest_NQR_line_MHz": 0.14}, "H5": {"Vzz_1e21_V_per_m2": 2.86, "asymmetry": 0.06, "isotope": "2H", "quadrupole_coupling_size_MHz": 0.198, "highest_NQR_line_MHz": 0.151}, "H6": {"Vzz_1e21_V_per_m2": 2.88, "asymmetry": 0.06, "isotope": "2H", "quadrupole_coupling_size_MHz": 0.199, "highest_NQR_line_MHz": 0.152}, "H7": {"Vzz_1e21_V_per_m2": 2.69, "asymmetry": 0.04, "isotope": "2H", "quadrupole_coupling_size_MHz": 0.186, "highest_NQR_line_MHz": 0.141}, "H8": {"Vzz_1e21_V_per_m2": 2.86, "asymmetry": 0.06, "isotope": "2H", "quadrupole_coupling_size_MHz": 0.198, "highest_NQR_line_MHz": 0.151}, "H9": {"Vzz_1e21_V_per_m2": 2.8, "asymmetry": 0.07, "isotope": "2H", "quadrupole_coupling_size_MHz": 0.193, "highest_NQR_line_MHz": 0.148}, "H10": {"Vzz_1e21_V_per_m2": 2.76, "asymmetry": 0.02, "isotope": "2H", "quadrupole_coupling_size_MHz": 0.191, "highest_NQR_line_MHz": 0.144}, "H11": {"Vzz_1e21_V_per_m2": 2.85, "asymmetry": 0.06, "isotope": "2H", "quadrupole_coupling_size_MHz": 0.197, "highest_NQR_line_MHz": 0.151}, "H12": {"Vzz_1e21_V_per_m2": 2.88, "asymmetry": 0.05, "isotope": "2H", "quadrupole_coupling_size_MHz": 0.199, "highest_NQR_line_MHz": 0.152}, "H13": {"Vzz_1e21_V_per_m2": 2.84, "asymmetry": 0.05, "isotope": "2H", "quadrupole_coupling_size_MHz": 0.196, "highest_NQR_line_MHz": 0.15}}}, "ground_state": {"method": "r²SCAN+rVV10", "program": "dft", "energy_above_hull_meV_per_atom": 198, "magnetic_order": "none"}, "notes_on_the_results": {"notes": ["By Löwdin's projections, N's p orbital along the axis of Vzz holds 1.48 electrons, and the two across it 1.18 each on average. These counts move charge from anions to cations, so they compare only between sites with like neighbours, and to about 0.03 electron. In our tests such counts followed large changes of a gradient, but not always those of about 10%.", "Where the asymmetry is near 1, Vzz's sign and axis say little.", "The remaining notes are on the crystal's structure and ground state.", "The crystal's relaxation moved far from the starting structure.", "Its volume ends 6% smaller than in the measured structure from which it began. The calculation leaves out thermal and zero-point expansion."]}, "run_times": {"this_property": ["r²SCAN+rVV10 single point with electric field gradients (74 atoms, 60 k-points): 39 s on 16 vCPUs (AMD EPYC).", "r²SCAN+rVV10 single point (74 atoms, 60 k-points): 67 s on 16 vCPUs (AMD EPYC).", "Together these used 28 vCPU-minutes."]}}